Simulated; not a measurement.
{"formula": "SbCl3F6", "space_group": "Cmce", "property": "electric field gradients and quadrupole couplings", "method": {"name": "r²SCAN+rVV10", "program": "dft", "known_error": "In our tests on 74 crystals, 83 quadrupole couplings of various elements lay typically 10% from the measured ones, and within 25% four times in five, though small ones can be far off."}, "notes": ["The gradients are for atoms at rest. Vzz is the tensor's principal value of largest size. A coupling is the size of eQVzz/h, for the isotope's tabulated quadrupole moment Q (Stone, IAEA, INDC(NDS)-0833, 2021). A site's number counts its element's sites in the structure's order.", "Spin–orbit coupling is left out, which can move the gradients at and beside Sb. In our tests it moved some heavy elements' by next to nothing, and Bi's in Bi₂Se₃ by over half.", "The remaining notes are on the crystal's structure and ground state.", "In a crystal of molecules, the gap in r²SCAN+rVV10 was typically 35 to 45% narrower than by G₀W₀ in our tests."], "values": {"sites": {"Sb": {"Vzz_1e21_V_per_m2": 3.42, "asymmetry": 0.12, "isotope": "121Sb", "quadrupole_coupling_size_MHz": 44.9, "highest_NQR_line_MHz": 13.4}, "Cl1": {"Vzz_1e21_V_per_m2": -52.7, "asymmetry": 0.41, "Vzz_axis": "at 90° to its shortest bond (to Cl)", "isotope": "35Cl", "quadrupole_coupling_size_MHz": 104, "highest_NQR_line_MHz": 53.5}, "Cl2": {"Vzz_1e21_V_per_m2": 58.6, "asymmetry": 0.17, "Vzz_axis": "towards a neighbouring Cl", "isotope": "35Cl", "quadrupole_coupling_size_MHz": 116, "highest_NQR_line_MHz": 58.1}, "F1": {"Vzz_1e21_V_per_m2": 15.5, "asymmetry": 0.05}, "F2": {"Vzz_1e21_V_per_m2": 13.2, "asymmetry": 0.22}, "F3": {"Vzz_1e21_V_per_m2": 15.6, "asymmetry": 0.11}, "F4": {"Vzz_1e21_V_per_m2": 16.2, "asymmetry": 0.05}}}, "structure": {"cell": {"a": 10.387, "b": 11.102, "c": 12.037}, "sites": [["Sb", "8f", 0, 0.2049, 0.0585], ["Cl", "8e", 0.25, 0.4411, 0.25], ["Cl", "16g", 0.1616, 0.0466, 0.3594], ["F", "8f", 0, 0.0518, 0.1261], ["F", "8f", 0, 0.1359, 0.4937], ["F", "16g", 0.1269, 0.2408, 0.6608], ["F", "16g", 0.131, 0.1627, 0.9579]], "relaxed_in": "r²SCAN+rVV10", "starting_structure": "a calculated one from the Materials Cloud three-dimensional crystals database, as copied in the data set Massive Atomic Diversity"}, "ground_state": {"method": "r²SCAN+rVV10", "program": "dft", "energy_above_hull_meV_per_atom": 0, "magnetic_order": "none"}, "notes_on_the_results": {"notes": ["By Löwdin's projections, Cl1's p orbital along the axis of Vzz holds 1.98 electrons, and the two across it 1.21 each on average; Cl2's p orbital along the axis of Vzz holds 0.99 electrons, and the two across it 1.94 each on average. These counts move charge from anions to cations, so they compare only between sites with like neighbours, and to about 0.03 electron. In our tests such counts followed large changes of a gradient, but not always those of about 10%."]}, "run_times": {"this_property": ["r²SCAN+rVV10 single point with electric field gradients (40 atoms, 75 k-points): 22 s on 16 vCPUs (Intel Xeon).", "r²SCAN+rVV10 single point (40 atoms, 75 k-points): 43 s on 16 vCPUs (Intel Xeon).", "Together these used 17 vCPU-minutes."]}}